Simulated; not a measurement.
{"property": "capture of carriers at a defect's level", "host": "crystalline InGaZnO₄, with Ga and Zn ordered in rows", "formula": "InGaZnO4", "space_group": "P2/m", "defect": "Sn on a site of Ga next to a vacancy of In", "symbol": "Sn_Ga–v_In", "level": "(+2/+1)", "lies_on": "site 2 of In's 2 kinds (6 O at a mean 2.19 Å in the crystal)", "series": ["Capture at the levels of Sn_Ga–v_In in crystalline InGaZnO₄, with Ga and Zn ordered in rows", "Capture at the (+2/+1) level of Sn_Ga in crystalline InGaZnO₄, with Ga and Zn ordered in rows, alone and with a neighbouring defect", "Capture at the (+2/+1) level of v_In in crystalline InGaZnO₄, with Ga and Zn ordered in rows, alone and with a neighbouring defect"], "method": "Every value is calculated by DFT, and not measured, in our plane-wave PAW DFT code. Each is under its method's name: the screened hybrid HSE06; DD-r²SCAN, which is r²SCAN with a share of 1/ε∞ = 0.247 of unscreened exact exchange; the middle-range hybrid HISS; or plain r²SCAN, whose gap is too narrow. The cell has 168 sites, on r²SCAN's lattice, with one mean-value k-point and smooth cutoffs centred on 510 eV (HSE06 and HISS) and 540 eV (DD-r²SCAN and r²SCAN). Each charge's start came from a search of many sites, shapes and spins in r²SCAN and HSE06, on an earlier build. HSE06 relaxed those starts. To find two states that a downhill path joins, one charge's structure is then given the other charge and relaxed. Each method relaxed both states at those spins, and followed each along the line through the minima, with closed shells kept unpolarised. Lower electronic states were searched for at both minima's structures, and not at the other points. The points take a looser SCF tolerance than the default, which moved a test's energy by under 0.2 meV. Where the carrier leaves its orbital on the defect, the difference of the two curves is extended as a straight line. Levels have Kumagai and Oba's correction (Phys. Rev. B 89, 195205), and count from that method's own band edges. The ions beyond the cell are added, as a second vibration that a point charge displaces, to the relaxation energies, Huang–Rhys factors, light, barriers and cross-sections. Cross-sections follow Alkauskas, Yan and Van de Walle (Phys. Rev. B 90, 075202), on each method's anharmonic curves. All take HSE06's electron–phonon coupling with the bands within 26 meV of the edge, uncorrected for the cell's charge, and a point charge's Sommerfeld factor at HSE06's harmonic mean mass. That analysis is by our own code. There is no spin–orbit coupling, dispersion term, vibrational entropy or narrowing of the gap by vibrations.", "lab_check": {"result": "This kind missed most of the marks that were set before it was compared with measurements. Only its levels passed. The figures are HSE06's, mostly for Si, Ge and GaN, and no gate oxide or silicon nitride was checked.", "levels": "Passed in HSE06 and DD-r²SCAN, and missed in the other two. 55 of 57 were found, and missed by 0.13 eV on average (10% of the gap), and by up to 0.67. DD-r²SCAN's missed by 0.13, HISS's by 0.18 and r²SCAN's by 0.28. Differences within a host missed by 0.14 eV, which is 90% of their mean size, though those over 0.2 eV had the right sign in 93% of pairs. The only three in oxides (Ga₂O₃ and ZnO) were all about 0.4 eV too shallow (34 to 71% of their depth). HSE06's gaps of GaN and AlN are 8% too narrow, and the other hybrids' 5 to 16% too wide. Oxides' gaps may be further off.", "relaxation_energies": "Missed. 20 were too large by 0.17 eV on average (53% of the measured mean), as an offset and not a factor, and the other hybrids' were larger still. In GaN about 0.07 eV of that comes from how the measured ones are defined. Changes within a host were good to 28%, and those over 0.1 eV had the right sign in 96% of pairs. Ten phonon energies were 37% too low, largely as they leave out the ions beyond the cell.", "light": "Missed. All 16 energies were too low, by 0.45 eV on average (17%; DD-r²SCAN's missed by 12% and HISS's by 11%) and by up to 1.3 in ZnO, though changes over 0.2 eV within a host all had the right sign. Ten widths in GaN were within 11% on average, but their order was unreliable.", "cross_sections": "Missed badly. 30 of 44 got a value. The 16 that release under three times their relaxation energy were off by a median factor of 10, and by up to 10⁵. The other 14 were off by a median factor of about 6,000, and by up to 10¹⁰ or more, nearly all too low, as were all 7 at attractive centres.", "barriers": "Missed. The cross-sections' own had a value for only 11, which missed by 0.02 eV on average, or as much as their size. Of the 16 classical barriers on the curves, 8 were under 0.1 eV, and the rest were 0.12 to 2.3 eV. So a high barrier or a small cross-section here doesn't show that the real capture is slow."}, "known_error": "A random sample, of 69 levels of 25 defects, was repeated in HSE06 in a cell about twice as large, at one k-point. In gaps over 2 eV the levels moved by 0.3% of the gap on average, the relaxation energies by 1.5% of their mean and the barriers by 5% of theirs. In narrower gaps those were 1.3%, 7% and 27%, the last mostly in a few cases. Cross-sections typically moved under twofold, but at worst by over 10⁵ (in Ge). By the later, fuller set of those repeats, about one in nine distances between the minima, and one in seven Huang–Rhys factors, moved by 10% or more. Searching 26 crossings in all coordinates changed their barriers by about 20% of their mean, and lowered 5 by over 0.1 eV. In a small cell, VASP's HSE06 repeated 172 sums of the two relaxation energies to 0.3% of their mean in the wider gaps, and to 0.5% in the narrower. In one more it ended in another electronic state, and was 55% higher. A barrier that rests on an extended curve is rough. Searching 61 defects again, with three times the random moves, found a lower state at 7 of their 183 stable charges (4%).", "definitions": "Q is the mass-weighted distance along the straight line from the higher charge's minimum (x = 0) to the lower's (x = 1). A charge's relaxation energy is its energy at the other's structure above its own minimum. Its phonon energy is from the cell's curvature along Q about that minimum, and its Huang–Rhys factor counts the phonons in its relaxation. A barrier on the curves is the least classical energy at which the two states meet, with the carrier at its band's edge. Tunnelling or a crossing off the line can make a real activation energy far lower, and a repulsive centre's field adds to it. Marcus's is (released − λ)²/4λ, for the mean relaxation energy λ, where the two are within twofold. A capture is inverted if it releases more than the final charge's relaxation energy. Light's energies are vertical ones, between the level and that band's edge. They're given where they lie in the gap and both charges keep the carrier on the defect, and don't show that it glows. A width is at half height, for a Gaussian. It takes one vibration along the line for all those in the cell, and so is narrower than they would give wherever soft and stiff ones both take part. A cross-section is for direct capture by many phonons alone, into one final structure, and is the coefficient over √(3kT/m), with the density-of-states mass. It leaves out capture through excited or hydrogen-like states, other vibrations, Auger capture and light, so a real one can be far larger. The carrier is taken to be in its band, though many oxides trap holes by themselves. A host's atom between the sites, with an empty site beside it, has sometimes just swung aside by about 1 Å, with its bonds whole. A small v is a vacancy.", "notes_with_values_in_HSE06_unless_they_name_another_method": ["Some of these results are doubtful; see the notes after them."], "band_gap_eV": {"HSE06": 3.02, "DD-r²SCAN": 4.08, "HISS": 4.04, "r²SCAN": 1.79}, "level_above_valence_band_eV": {"HSE06": 0.61, "DD-r²SCAN": 1.29, "HISS": 1.21, "r²SCAN": -0.1}, "distance_between_the_minima_u½Å": {"HSE06": 2.96, "DD-r²SCAN": 3.06, "HISS": 3.15, "r²SCAN": 1.81}, "longest_move_of_an_atom_Å": {"HSE06": 0.19, "DD-r²SCAN": 0.2, "HISS": 0.21, "r²SCAN": 0.11}, "part_of_each_relaxation_energy_from_ions_beyond_the_cell_eV": 0.26, "states": [{"charge": 2, "net_spin_μB": 2, "structure_in_HSE06": "One O lies between the sites, with 1 O at 1.30 Å and 1 In at 2.25 Å. One Sn lies on a 5-fold site of Ga, with 5 O at 1.96 to 2.14 Å. A 6-fold site of In is empty, 1.63 Å from the O and 3.59 Å from the Sn. A 4-fold site of O is empty, 1.89 Å from the O and 3.87 Å from the Sn. The two empty sites are 2.15 Å apart. Those two atoms are 4.92 Å apart. Of the host's other atoms, these have drawn together: In–O from 3.38 to 2.31 Å.", "relaxation_is_a_rough_one_from_an_extended_curve_in": "HSE06 and r²SCAN", "relaxation_energy_eV": {"HSE06": 1.03, "DD-r²SCAN": 1.17, "HISS": 1.26, "r²SCAN": 0.54}, "phonon_energy_meV": {"HSE06": 27, "DD-r²SCAN": 28, "HISS": 28, "r²SCAN": 23}, "Huang_Rhys_factor": {"HSE06": 32.0, "DD-r²SCAN": 37.0, "HISS": 39.0, "r²SCAN": 16.0}}, {"charge": 1, "net_spin_μB": 1, "structure_in_HSE06": "One O lies between the sites, with 1 O at 1.30 Å and 1 In at 2.25 Å. One Sn lies on a 5-fold site of Ga, with 5 O at 1.94 to 2.13 Å. A 6-fold site of In is empty, 1.63 Å from the O and 3.60 Å from the Sn. A 4-fold site of O is empty, 1.89 Å from the O and 3.88 Å from the Sn. The two empty sites are 2.15 Å apart. Those two atoms are 4.93 Å apart. Of the host's other atoms, these have drawn together: In–O from 3.38 to 2.31 Å.", "relaxation_energy_eV": {"HSE06": 1.2, "DD-r²SCAN": 1.28, "HISS": 1.36, "r²SCAN": 0.61}, "phonon_energy_meV": {"HSE06": 32, "DD-r²SCAN": 32, "HISS": 33, "r²SCAN": 30}, "Huang_Rhys_factor": {"HSE06": 33.0, "DD-r²SCAN": 35.0, "HISS": 37.0, "r²SCAN": 15.0}}], "electron_capture": {"reaction": "Sn_Ga–v_In(+2) + e⁻ → Sn_Ga–v_In(+1)", "centre": "attractive", "energy_released_eV": {"HSE06": 2.41, "DD-r²SCAN": 2.79, "HISS": 2.84, "r²SCAN": 1.89}, "barrier_rests_on_an_extended_curve_in": "HSE06, DD-r²SCAN and r²SCAN", "Marcus's_barrier_eV": {"HSE06": 0.38, "DD-r²SCAN": 0.5, "HISS": 0.45, "r²SCAN": 0.75}, "emitted_light_eV": {"HSE06": 1.21, "DD-r²SCAN": 1.51, "HISS": 1.48, "r²SCAN": 1.28}, "its_width_at_0_K_eV": {"HSE06": 0.5, "DD-r²SCAN": 0.51, "HISS": 0.53, "r²SCAN": 0.42}, "absorbed_light_that_frees_the_carrier_eV": {"DD-r²SCAN": 3.96}, "doubts_on_the_cross_section": "An attractive centre often captures much faster through its hydrogen-like states.", "direct_multiphonon_cross_section_at_300_K_cm²": {"HSE06": 6.1e-18, "DD-r²SCAN": 1.8e-19, "HISS": 4.2e-19, "r²SCAN": 4.4e-20}, "its_range_among_the_hybrids_in_decades": 1.5, "in_HSE06": {"coupling_eV_per_u½Å": 0.033, "coupling_taken_at": "Sn_Ga–v_In(+2)", "Sommerfeld_factor_at_300_K": 14.0, "coefficient_at_300_K_cm³_per_s": 1.4e-10, "cross_section_cm²": {"150 K": 7.3e-19, "450 K": 3e-17}, "its_activation_energy_near_300_K_eV": 0.1}}, "hole_capture": {"reaction": "Sn_Ga–v_In(+1) + h⁺ → Sn_Ga–v_In(+2)", "centre": "repulsive", "energy_released_eV": {"HSE06": 0.61, "DD-r²SCAN": 1.29, "HISS": 1.21, "r²SCAN": -0.1}, "barrier_rests_on_an_extended_curve_in": "HSE06, DD-r²SCAN and r²SCAN", "barrier_on_the_curves_eV": {"HSE06": 0.05, "DD-r²SCAN": 0.0, "HISS": 0.0}, "Marcus's_barrier_eV": {"HSE06": 0.06, "DD-r²SCAN": 0.0, "HISS": 0.0, "r²SCAN": 0.2}, "emitted_light_eV": {"DD-r²SCAN": 0.12}, "absorbed_light_that_frees_the_carrier_eV": {"HSE06": 1.81, "DD-r²SCAN": 2.57, "HISS": 2.56, "r²SCAN": 0.51}, "direct_multiphonon_cross_section_at_300_K_cm²": {"HSE06": 1.6e-19, "DD-r²SCAN": 1.1e-18, "HISS": 1.1e-18, "r²SCAN": 1.2e-22}, "its_range_among_the_hybrids_in_decades": 0.8, "in_HSE06": {"coupling_eV_per_u½Å": 0.0077, "coupling_taken_at": "Sn_Ga–v_In(+2)", "Sommerfeld_factor_at_300_K": 0.00055, "coefficient_at_300_K_cm³_per_s": 1.3e-12, "cross_section_cm²": {"150 K": 1e-20, "450 K": 5.8e-19}, "its_activation_energy_near_300_K_eV": 0.09}}, "agreement_between_methods": {"the_level_lies": {"in the gap's lower half": "HSE06, DD-r²SCAN and HISS", "outside the gap": "r²SCAN"}, "the_lower_barrier_on_the_curves_is": {"the hole's": "HSE06, DD-r²SCAN, HISS and r²SCAN"}, "the_electron's_capture_is": {"inverted": "HSE06, DD-r²SCAN, HISS and r²SCAN"}, "the_hole's_capture_is": {"not inverted": "HSE06, HISS and r²SCAN", "inverted": "DD-r²SCAN"}, "range_of_λ_among_the_hybrids_as_percent_of_its_mean": 16}, "atoms_in_HSE06": {"orbital_that_takes_the_carrier": "By Löwdin's projections at x = 0.5 and one k-point, which can make like atoms differ, it has 80% on O8 (mostly p), and 5% on the half of the atoms that is furthest from the defect.", "bonds_and_near_distances_that_change_most_Å_from_+2_to_+1": ["Zn2–O13 2.205 → 2.418", "O8–In3 2.224 → 2.055", "In4–O8 2.208 → 2.043", "Zn2–O8 2.021 → 1.888", "O9–O3 3.651 → 3.748", "O12–Ga1 2.199 → 2.108", "O11–Ga2 2.179 → 2.093", "O9–O10 4.923 → 4.997", "O8–O10 3.680 → 3.742"], "columns": "atom | place at x = 0, in Å from the defect's middle | move to x = 1, in Å | moments at x = 0 and 1, in μB | Bader charges likewise", "nearest_atoms": ["O1 | -0.12 -1.26 1.44 | 0.00 0.01 0.00 | 0.53 0.52 | -0.30 -0.30", "Sn1 | 0.60 2.01 -2.17 | 0.00 0.01 -0.01 | 0.00 0.00 | 2.52 2.52", "O2 | 0.87 -1.79 2.10 | 0.00 0.01 0.00 | 0.40 0.40 | -0.46 -0.45", "O3 | 0.61 2.20 -0.22 | -0.02 0.05 -0.04 | 0.01 0.00 | -1.29 -1.29", "O4 | 2.29 2.98 -2.55 | 0.01 0.00 -0.03 | 0.00 0.00 | -1.32 -1.32", "O5 | 0.61 0.02 -2.29 | 0.00 0.00 -0.01 | 0.00 0.00 | -1.31 -1.32", "O6 | -1.11 3.00 -2.43 | -0.01 0.00 -0.03 | 0.00 0.00 | -1.32 -1.32", "O7 | 0.63 1.99 -4.30 | 0.00 0.00 -0.01 | 0.00 0.00 | -1.33 -1.33", "In1 | -1.20 -2.98 0.47 | 0.00 0.01 0.00 | 0.01 0.01 | 1.96 1.96", "Zn1 | -1.09 -0.91 -2.40 | 0.00 0.01 0.00 | 0.00 0.00 | 1.32 1.32", "O8 | 2.37 1.12 2.01 | 0.04 0.03 -0.05 | 0.87 0.00 | -0.73 -1.28", "In2 | -2.83 0.18 1.02 | -0.01 0.00 0.00 | 0.00 0.00 | 1.94 1.93", "O9 | 2.44 -0.95 -0.33 | 0.03 -0.03 -0.03 | 0.01 0.00 | -1.30 -1.31", "O10 | -1.31 1.15 2.06 | -0.02 0.00 0.01 | 0.01 0.00 | -1.29 -1.29", "In3 | 3.90 0.06 0.79 | -0.08 0.05 0.09 | 0.01 0.00 | 1.99 1.99", "In4 | 2.24 3.02 0.89 | 0.00 -0.09 0.07 | 0.01 0.00 | 1.99 1.99", "Zn2 | 2.21 1.06 4.03 | 0.03 0.01 -0.19 | 0.03 0.00 | 1.37 1.36", "O11 | 3.93 0.14 4.26 | 0.02 -0.01 0.05 | 0.02 0.00 | -1.32 -1.33", "O12 | 2.31 3.00 4.26 | 0.00 0.02 0.06 | 0.02 0.00 | -1.33 -1.33", "O13 | 2.31 1.11 6.23 | 0.01 0.00 0.03 | 0.00 0.00 | -1.34 -1.34", "Ga1 | 2.29 3.00 6.46 | 0.00 -0.01 -0.04 | 0.00 0.00 | 1.99 1.99", "Ga2 | 3.93 0.14 6.44 | 0.00 0.00 -0.04 | 0.00 0.00 | 1.99 2.00"]}, "curves_in_HSE06": {"columns": "x | Q in u½Å | the cell's energy in eV above its own minimum, of Sn_Ga–v_In(+2) | of Sn_Ga–v_In(+1). Brackets mark a point that the curve leaves out, as one charge's electrons are changing their state there or before it, and a dash one that wasn't obtained.", "points": ["-1.89 | -5.58 | 2.615 | –", "-1.38 | -4.09 | 1.401 | –", "-0.90 | -2.66 | 0.594 | (2.803)", "-0.43 | -1.26 | 0.136 | 1.807", "0.00 | 0.00 | 0.000 | 0.939", "0.25 | 0.74 | 0.048 | 0.546", "0.50 | 1.48 | 0.193 | 0.251", "0.75 | 2.22 | 0.430 | 0.065", "1.00 | 2.96 | (0.713) | 0.000", "1.37 | 4.05 | (1.044) | 0.156", "1.72 | 5.08 | – | 0.620", "2.06 | 6.09 | – | 1.422", "2.40 | 7.10 | – | 2.626"]}, "host_crystal": {"primitive_cell_Å": ["6.6346 0.0248 0.0275", "-1.6479 2.8543 0.0000", "1.6985 0.9806 8.6074"], "supercell_matrix": [[-2, -3, 1], [0, 3, -1], [-1, -3, -1]], "nearest_image_Å": 13.2, "means_over_directions_in_r²SCAN": {"optical_permittivity": 4.05, "static_permittivity": 11.9, "mean_longitudinal_optical_phonon_meV": 70}, "masses_of_one_band_and_valley_in_HSE06": {"electron": {"density_of_states": 0.25, "harmonic_mean": 0.25}, "hole": {"density_of_states": 2.1, "harmonic_mean": 1.7}}}, "notes_on_the_results": {"notes_with_values_in_HSE06_unless_they_name_another_method": ["The search for starts, in HSE06 or r²SCAN, met a state a little under its own lowest Sn_Ga–v_In(+2), at this charge or another, in which the host had rearranged further or another defect had formed. That state wasn't taken as a start.", "In r²SCAN the level lies outside the gap, so one of the two charges would give up its carrier to a band."]}, "run_times": ["HSE06 relaxation and search for lower electronic states in our DFT code, 3 runs (167 atoms): 32 to 63 s each on one H100.", "HSE06 in our DFT code: both charges' relaxations, the points of both curves, and the searches for lower electronic states (167 atoms): 268 s on one H100.", "HSE06 relaxation of the perfect supercell, and band edges in the primitive cell, in our DFT code (168 atoms): 20 s on one H200.", "HSE06 electron–phonon couplings with the band edges in our DFT code (167 atoms): 218 s on one H100.", "DD-r²SCAN in our DFT code: both charges' relaxations, the points of both curves, and the searches for lower electronic states (167 atoms): 366 s on one H100.", "DD-r²SCAN relaxation of the perfect supercell, and band edges in the primitive cell, in our DFT code (168 atoms): 27 s on one H200.", "HISS in our DFT code: both charges' relaxations, the points of both curves, and the searches for lower electronic states (167 atoms): 386 s on one H100.", "HISS relaxation of the perfect supercell, and band edges in the primitive cell, in our DFT code (168 atoms): 41 s on one H200.", "r²SCAN in our DFT code: both charges' relaxations, the points of both curves, and the searches for lower electronic states (167 atoms): 1,565 s on 32 vCPUs (AMD EPYC 9755).", "r²SCAN relaxation of the perfect supercell, and band edges in the primitive cell, in our DFT code (168 atoms): 18 s on 32 vCPUs (AMD EPYC)."]}